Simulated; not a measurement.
{"formula": "CaNiF4", "space_group": "C2/c", "property": "band gap and magnetic moments under pressure", "method": {"name": "r²SCAN+U (U = 2.4 eV on Ni), from cells of slightly less and more volume with the shape and atoms relaxed, at 0 K", "program": "dft", "known_error": "In our tests of r²SCAN on nine mostly stiff crystals without moments, the gap's dE/d ln V was on average 1.0 eV from the measured one and its dE/dP 7 meV per GPa, though a soft crystal's error per GPa can be many times that, and those tests say nothing of a magnet's slopes."}, "notes": ["The remaining notes are on the crystal's structure and ground state.", "In our tests on five chlorides and bromides, the gap in r²SCAN with a U was up to 1.5 eV too narrow. We have tested no fluoride, whose gap may be several eV too narrow.", "r²SCAN+U can choose the wrong magnetic order, or give one to a crystal that really has none."], "caution": "Some of these results are doubtful; see the notes after them.", "structure": {"cell": {"a": 11.335, "b": 5.244, "c": 5.328, "beta": 112.24}, "sites": [["Ca", "4e", 0, 0.2404, 0.25], ["Ni", "4c", 0.25, 0.25, 0], ["F", "8f", 0.1068, 0.4321, 0.0047], ["F", "8f", 0.1486, 0.0441, 0.6514]], "relaxed_in": "r²SCAN+U (U = 2.4 eV on Ni)", "starting_structure": "a calculated one from the Alexandria database"}, "values": {"gap_slope_with_pressure_meV_per_GPa": 8.8, "gap_slope_with_log_volume_eV": -0.82, "least_direct_gap_slope_with_log_volume_eV": -0.87, "log_moment_slope_with_log_volume": 0.01, "hydrostatic_bulk_modulus_GPa": 92.9}, "ground_state": {"method": "r²SCAN+U", "program": "dft", "energy_above_hull_meV_per_atom": 73, "band_gap_eV": 4.63, "magnetic_order": "antiferromagnetic"}, "notes_on_the_results": {"notes": ["With 2% less and more volume (steps of 0.02 in ln V), and the shape and atoms relaxed, in the same magnetic order, the pressure changes by +1.95 and −1.77 GPa, which is a bulk modulus of 92.9 GPa. Each 1% of volume changes a by 0.25%, b by 0.38% and c by 0.37%, and the angles too.", "The r²SCAN+U gap changes by +16 meV when squeezed and by −17 meV when stretched, so dE/d ln V is −0.82 eV and dE/dP is 8.8 meV per GPa.", "The least direct gap changes by +17 meV when squeezed and by −18 meV when stretched, so its dE/d ln V is −0.87 eV and its dE/dP is 9.4 meV per GPa.", "The integral of the spin density's size, which is 0.33 μB per atom, changes by −0.03% when squeezed and by +0.03% when stretched, so d ln m/d ln V is 0.01.", "A slope of under 1 eV in the volume is within the method's error, so even its sign is unsure."]}, "run_times": {"this_property": ["r²SCAN+U relaxation in a fixed cell, 7 runs (24 atoms, 147 k-points, spin-polarised): from 34 s (1 step) to 2.1 min (4 steps) on 16 vCPUs (Intel Xeon), summing to 6.8 min.", "r²SCAN+U single point with band energies, 3 runs (24 atoms, 147 k-points, spin-polarised): from 41 s (bands at 28 k-points) to 60 s (bands at 29 k-points) on 16 vCPUs (Intel Xeon), summing to 2.4 min.", "Together these used 2.5 vCPU-hours."]}}